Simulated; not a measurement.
{"formula": "BiGaTi2S6", "space_group": "P2_1/m", "property": "magnetic moments under pressure", "method": {"name": "r²SCAN, from cells of slightly less and more volume with the shape and atoms relaxed, at 0 K", "program": "dft", "known_error": "In our tests of r²SCAN on three strongly magnetic metals, the net moment's fall with pressure was within 12% of the measured one in two of them, but three times too small in YFe₂, and in 29 crystals whose d ln m/d ln V was 1 or more, another meta-GGA found no magnetic order in half, and typically differed by a factor of two in the rest."}, "notes": ["The values leave out spin–orbit coupling.", "The remaining notes are on the crystal's structure and ground state.", "r²SCAN can give a metal moments that are too large, or that the real one lacks, and can choose the wrong order."], "caution": "Some of these results are doubtful; see the notes after them.", "values": {"log_moment_slope_with_log_volume": 0.23, "hydrostatic_bulk_modulus_GPa": null}, "structure": {"cell": {"a": 11.09, "b": 3.654, "c": 11.693, "beta": 114.47}, "sites": [["Bi", "2e", 0.0782, 0.25, 0.3639], ["Ga", "2e", 0.6564, 0.25, 0.8929], ["Ti", "2e", 0.2461, 0.25, 0.7699], ["Ti", "2e", 0.4577, 0.25, 0.3755], ["S", "2e", 0.0394, 0.25, 0.8064], ["S", "2e", 0.2509, 0.25, 0.1562], ["S", "2e", 0.4524, 0.25, 0.7212], ["S", "2e", 0.6523, 0.25, 0.0839], ["S", "2e", 0.6541, 0.25, 0.5662], ["S", "2e", 0.8552, 0.25, 0.3943]], "relaxed_in": "r²SCAN", "starting_structure": "a calculated one from the Open Quantum Materials Database"}, "ground_state": {"method": "r²SCAN", "program": "dft", "energy_above_hull_meV_per_atom": 64, "magnetic_order": "ferromagnetic", "kind_of_order_is_decided_in_this_method": false}, "notes_on_the_results": {"notes": ["With 2% less and more volume (steps of 0.02 in ln V), and the shape and atoms relaxed, in the same magnetic order, the pressure changes by +0.90 and −0.78 GPa, which is a bulk modulus of 42.0 GPa. Each 1% of volume changes a by 0.44%, b by 0.24% and c by 0.33%, and the angles too. Since layers, chains and molecules are too easily squeezed without dispersion forces, that modulus can't be trusted, and nor can a slope per GPa, so neither counts as a result.", "The integral of the spin density's size, which is 0.23 μB per atom, changes by −0.49% when squeezed and by +0.44% when stretched, so d ln m/d ln V is 0.23. The net moment doesn't change.", "The remaining notes are on the crystal's structure and ground state.", "The magnetic order is undecided, since the lowest states are too close to rank with confidence.", "The ground state's bands, in r²SCAN, touch or overlap only slightly, and that functional can close a real gap."]}, "run_times": {"this_property": ["r²SCAN relaxation in a fixed cell, 7 runs (20 atoms, 210 k-points, spin-polarised): from 43 s (3 steps) to 4.9 min (6 steps) on 16 vCPUs, summing to 16 min."]}}